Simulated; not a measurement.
{"formula": "Sr2Ag3Ga", "space_group": "Pmm2", "property": "electric field gradients and quadrupole couplings", "method": {"name": "r²SCAN", "program": "dft", "known_error": "In our tests on 74 crystals, 83 quadrupole couplings of various elements lay typically 10% from the measured ones, and within 25% four times in five, though small ones can be far off."}, "notes": ["The gradients are for atoms at rest. Vzz is the tensor's principal value of largest size. A coupling is the size of eQVzz/h, for the isotope's tabulated quadrupole moment Q (Stone, IAEA, INDC(NDS)-0833, 2021). A site's number counts its element's sites in the structure's order."], "caution": "Some of these results are doubtful; see the notes after them.", "values": {"sites": {"Sr1": {"Vzz_1e21_V_per_m2": 1.39, "asymmetry": 0.82, "isotope": "87Sr", "quadrupole_coupling_size_MHz": 10.3, "highest_NQR_line_MHz": 1.62}, "Sr2": {"Vzz_1e21_V_per_m2": 2.41, "asymmetry": 0.95, "isotope": "87Sr", "quadrupole_coupling_size_MHz": 17.8, "highest_NQR_line_MHz": 2.73}, "Ag1": {"Vzz_1e21_V_per_m2": 9.71, "asymmetry": 0.34}, "Ag2": {"Vzz_1e21_V_per_m2": 12.4, "asymmetry": 0.9}, "Ag3": {"Vzz_1e21_V_per_m2": 10.4, "asymmetry": 0.69}, "Ga": {"Vzz_1e21_V_per_m2": 9.02, "asymmetry": 0.11, "Vzz_axis": "along a", "isotope": "69Ga", "quadrupole_coupling_size_MHz": 37.3, "highest_NQR_line_MHz": 18.7}}}, "structure": {"cell": {"a": 4.126, "b": 4.724, "c": 8.081}, "sites": [["Sr", "1a", 0, 0, 0], ["Sr", "1b", 0, 0.5, 0.4973], ["Ag", "1c", 0.5, 0, 0.3346], ["Ag", "1c", 0.5, 0, 0.6792], ["Ag", "1d", 0.5, 0.5, 0.1509], ["Ga", "1d", 0.5, 0.5, 0.8238]], "relaxed_in": "r²SCAN", "starting_structure": "a calculated one from the Alexandria database"}, "ground_state": {"method": "r²SCAN", "program": "dft", "energy_above_hull_meV_per_atom": 49, "magnetic_order": "none"}, "notes_on_the_results": {"notes": ["By Löwdin's projections, Ga's p orbital along the axis of Vzz holds 0.70 electrons, and the two across it 0.91 each on average. These counts move charge from anions to cations, so they compare only between sites with like neighbours, and to about 0.03 electron. In our tests such counts followed large changes of a gradient, but not always those of about 10%.", "At Sr1, Sr2, Ag1, Ag2 and Ag3, a coarser mesh of k-points may change the gradient by up to a quarter, or by 0.04 × 10²¹ V/m² where it is small.", "Where the asymmetry is near 1, Vzz's sign and axis say little."]}, "run_times": {"this_property": ["r²SCAN single point with electric field gradients (6 atoms, 2,352 k-points): 28 s on 16 vCPUs (AMD EPYC).", "r²SCAN single point with electric field gradients (6 atoms, 1,188 k-points): 57 s on 4 vCPUs (AMD EPYC).", "r²SCAN single point (6 atoms, 576 k-points): 34 s on 4 vCPUs (AMD EPYC).", "Together these used 14 vCPU-minutes."]}}